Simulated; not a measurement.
{"formula": "CsAuC2", "space_group": "P4/mmm", "property": "refractive index and optical absorption", "method": {"name": "r²SCAN by independent particles, moved to HSE06's gap, without excitons, local fields, phonons or spin–orbit coupling", "program": "dft", "known_error": "In our tests on 54 crystals with direct gaps over 1.2 eV, it missed the refractive index measured below the gap by 3% on average, while Abbe numbers were about a quarter too high, and absorption near the edge was often only half the measured."}, "notes": ["Local fields, which are strong in a molecule or a molecular ion, would lower the index most along its bonds, and can halve the birefringence. If p, d or f levels of Au form a band edge, spin–orbit coupling mixes them, which can shrink the spread between polarisations.", "The onsets share the error of HSE06's gap. In our tests on 150 semiconductors to which it gave 1 to 4 eV, HSE06 missed the measured gap by 0.3 eV on average, and was up to about 1 eV too narrow in ionic ones.", "The remaining notes are on the crystal's structure and ground state.", "In an intermetallic compound, boride, carbide or silicide of a transition metal, the gap in r²SCAN can be too wide as well as too narrow.", "With spin–orbit coupling a gap in r²SCAN is usually too narrow, so it needn't be nearer the real one than the gap without."], "caution": "Some of these results are doubtful; see the notes after them.", "structure": {"cell": {"a": 4.787, "c": 5.191}, "sites": [["Cs", "1a", 0, 0, 0], ["Au", "1d", 0.5, 0.5, 0.5], ["C", "2h", 0.5, 0.5, 0.1194]], "relaxed_in": "r²SCAN", "starting_structure": "a calculated one from the Materials Project"}, "values": {"refractive_index_at_long_wavelengths": 1.92, "electronic_permittivity": 3.76, "refractive_index_at_589_nm": 2.03, "refractive_index_at_589_nm_by_polarisation": {"across c": 1.74, "along c": 2.62}, "birefringence_at_long_wavelengths": 0.639, "birefringence_at_589_nm": 0.874, "abbe_number": 7.9, "onset_of_direct_absorption_at_1_per_μm_eV": 2.79, "onset_above_band_gap_eV": 0.0, "onset_of_direct_absorption_at_10_per_μm_eV": 3.25, "direct_absorption_at_589_nm_per_μm": 0, "efficiency_of_an_ideal_solar_cell_0.5_μm_thick_by_direct_absorption_percent": 7.2}, "ground_state": {"method": "r²SCAN", "program": "dft", "energy_above_hull_meV_per_atom": 314, "magnetic_order": "none"}, "notes_on_the_results": {"notes": ["Every transition is moved up by 0.72 eV, which makes the least direct gap 2.78 eV, as in HSE06. That is also its band gap.", "The transition across r²SCAN's least direct gap, at A, is allowed: its Kane energy 2|p|²/m is 2.36 eV, as a mean over polarisations (0.00 across c and 7.1 along c). Several states lie at each end, and the Kane energy is summed over those at one end.", "Some polarisation reaches 1 per μm at 2.78 eV, and at 4.45 eV all of them do, a spread of 1.67 eV. By axis, it is first reached at 4.45 eV across c and 2.78 eV along c.", "Up to 10 eV, the mean ε₂, smoothed by 0.1 eV, has peaks of 3.2 at 3.7 eV, 3.1 at 4.6 eV, 3.0 at 5.7 eV and 2.9 at 8.8 eV.", "The mean indices, the absorption, its onsets and the efficiency are from n and k averaged over the three principal polarisations, whose permittivities are the eigenvalues of the complex tensor. The electronic permittivity is the mean of those eigenvalues in the static limit, and so needn't be the mean index squared.", "Sunlight (AM1.5G) offers 3.2 mA/cm² above the band gap of 2.78 eV, of which a film 500 nm thick on a mirror, with no reflection at its front, absorbs 3.2. With only the radiative loss of a perfect absorber with that gap, a film's efficiency would be 7.2%.", "Spin–orbit coupling, which is left out, narrows the least direct gap by 0.30 eV, and may move the onsets by as much. The Abbe number would be lower, with the edge so near to blue light. A solar cell's efficiency could be far from this one."]}, "run_times": {"this_property": ["HSE06 single point with band energies (4 atoms, 5×5×5 k-mesh, bands at 5 k-points): 12 s on 16 vCPUs (Intel Xeon).", "r²SCAN single point with independent-particle optics (4 atoms, 128 k-points, 40 bands, k·p interpolation between the k-points): 52 s on 4 vCPUs (Intel Xeon).", "r²SCAN single point with independent-particle optics (4 atoms, 128 k-points, 1 k-point for the optics, 9 empty bands): 11 s on 4 vCPUs (Intel Xeon).", "Together these used 7.4 vCPU-minutes."]}}